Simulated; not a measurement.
{"formula": "K4AuOBr", "space_group": "Cmcm", "property": "electric field gradients and quadrupole couplings", "method": {"name": "r²SCAN+rVV10", "program": "dft", "known_error": "These runs use's own PAW data, which differ from the ground state's."}, "notes": ["The gradients are for atoms at rest. Vzz is the tensor's principal value of largest size. A coupling is the size of eQVzz/h, for the isotope's tabulated quadrupole moment Q (Stone, IAEA, INDC(NDS)-0833, 2021). A site's number counts its element's sites in the structure's order.", "Spin–orbit coupling is left out, which can move the gradients at and beside Au. In our tests it moved some heavy elements' by next to nothing, and Bi's in Bi₂Se₃ by over half.", "The remaining notes are on the crystal's structure and ground state.", "In our tests on compounds of Rh, Ir, Pd, Pt or Au with oxygen or a halogen, the gap in r²SCAN+rVV10 was typically 30 to 50% narrower than HSE06's, which may itself be too wide."], "values": {"sites": {"K1": {"Vzz_1e21_V_per_m2": -4.87, "asymmetry": 0.01, "isotope": "39K", "quadrupole_coupling_size_MHz": 7.1, "highest_NQR_line_MHz": 3.55}, "K2": {"Vzz_1e21_V_per_m2": -4.57, "asymmetry": 0.03, "isotope": "39K", "quadrupole_coupling_size_MHz": 6.66, "highest_NQR_line_MHz": 3.33}, "K3": {"Vzz_1e21_V_per_m2": -9.06, "asymmetry": 0.08, "isotope": "39K", "quadrupole_coupling_size_MHz": 13.2, "highest_NQR_line_MHz": 6.61}, "Au": {"Vzz_1e21_V_per_m2": -0.38, "asymmetry": 0.26, "Vzz_axis": "along b (towards a neighbouring K)", "isotope": "197Au", "quadrupole_coupling_size_MHz": 4.97, "highest_NQR_line_MHz": 2.51}, "O": {"Vzz_1e21_V_per_m2": 1.34, "asymmetry": 0.01, "isotope": "17O", "quadrupole_coupling_size_MHz": 0.827, "highest_NQR_line_MHz": 0.248}, "Br": {"Vzz_1e21_V_per_m2": -1.94, "asymmetry": 0.03, "isotope": "79Br", "quadrupole_coupling_size_MHz": 14.5, "highest_NQR_line_MHz": 7.24}}}, "structure": {"cell": {"a": 7.232, "b": 16.407, "c": 7.227}, "sites": [["K", "4c", 0, 0.0936, 0.25], ["K", "4c", 0, 0.4048, 0.25], ["K", "8d", 0.25, 0.25, 0], ["Au", "4c", 0, 0.6062, 0.25], ["O", "4c", 0, 0.2496, 0.25], ["Br", "4c", 0, 0.8928, 0.25]], "relaxed_in": "r²SCAN+rVV10", "starting_structure": "a calculated one from the Alexandria database"}, "ground_state": {"method": "r²SCAN+rVV10", "program": "dft", "energy_above_hull_meV_per_atom": 30, "magnetic_order": "none"}, "notes_on_the_results": {"notes": ["By Löwdin's projections in the DFT code, Au's d orbitals hold 9.96 electrons, and dxy + dx²−y² − (dxz + dyz)/2 − dz² is 0.00, with z along the axis of Vzz. These counts move charge from anions to cations, so they compare only between sites with like neighbours, and to about 0.03 electron. A positive imbalance makes Vzz more positive, but uneven p orbitals, which aren't counted, often outweigh it.", "The gradient at Au is less sure than the known error says. Those of linear gold(I) were 11 to 38% too small, and those of square-planar gold(III) up to 1.9 mm/s off, most of all where the measured one is near zero."]}, "run_times": {"this_property": ["r²SCAN+rVV10 single point with electric field gradients (14 atoms, 90 k-points): 40 s on 4 vCPUs (Intel Xeon).", "r²SCAN+rVV10 single point (14 atoms, 90 k-points): 78 s on 4 vCPUs (Intel Xeon).", "Together these used 7.9 vCPU-minutes."]}}